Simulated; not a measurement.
{"formula": "AgBr", "space_group": "Fm-3m", "property": "relaxed structure and ground state", "method": {"name": "vdW-DF2", "program": "VASP 6.6.1", "in_general": "The crystal is relaxed with density functional theory in VASP, a plane-wave PAW code, using vdW-DF2, a nonlocal van der Waals functional, with spin. DFT starts from a learned potential's guess (PET-MAD or PET-OMat) where that lies near the starting structure, and from the starting structure too where the guess goes far. A few collinear magnetic orders are tried wherever a moment survives, and the relaxation keeps the starting symmetry unless such an order lowers it. All this is at 0 K, for perfectly ordered crystals, without zero-point energy, spin–orbit coupling or a Hubbard U. VASP gives the energies, forces and stresses, and our own optimiser moves the atoms and the cell, with the stress corrected for the finite cutoff."}, "structure": {"cell": {"a": 6.04}, "sites": [["Ag", "4a", 0, 0, 0], ["Br", "4b", 0.5, 0.5, 0.5]], "relaxed_in": "vdW-DF2", "starting_structure": "a measured one from the Crystallography Open Database", "before_relaxation": {"space_group": "Fm-3m", "cell": {"a": 5.772}, "sites": [["Ag", "4a", 0, 0, 0], ["Br", "4b", 0.5, 0.5, 0.5]]}}, "values": {"volume_Å3_per_atom": 27.54, "density_g_per_cm3": 5.66, "formation_energy_eV_per_atom": -0.455, "band_gap_eV": 0.64, "least_direct_gap_eV": 1.99, "magnetic_order": "none"}, "measured": ["Measured at an unlisted temperature: a = 5.772 Å (Hull and Keen, Physical Review B, 1999; COD 9011682). The relaxed volume is 14.6% larger."], "notes_on_the_results": {"notes": ["Relaxed AgBr: space group Fm-3m, 2 atoms in the primitive cell, 27.54 Å³ per atom, 5.66 g/cm³", "Neighbours: Ag has 6 Br at 3.02 Å [AgBr₆ octahedron]. Br has 6 Ag at 3.02 Å.", "Formation energy: −0.455 eV per atom, from fcc Ag (space group Fm-3m) and solid Br₂ (space group Cmce).", "Magnetism: no moments. No lower state came from starting with parallel or opposed spins.", "Band gap (vdW-DF2): 0.64 eV, indirect, from L to Γ. The least direct gap is 1.99 eV, at Γ."]}, "run_times": {"this_calculation": ["VASP, vdW-DF2 single point, 5 runs: from 11 s (2 atoms, 5×5×5 k-mesh, spin-polarised, light settings) to 31 s (4 atoms, 108 k-points, spin-polarised, light settings) on 16 vCPUs (AMD EPYC), summing to 90 s.", "The learned potential PET-OMat, finite-difference Hessian to precondition DFT's relaxation (2 atoms): 9 s on 4 vCPUs (AMD EPYC).", "VASP, vdW-DF2 relaxation (2 atoms, 6×6×6 k-mesh, 3 steps): 48 s on 16 vCPUs (Intel Xeon).", "VASP, vdW-DF2 single point with band energies (2 atoms, 7×7×7 k-mesh, bands at 101 k-points): 24 s on 16 vCPUs (AMD EPYC).", "Together these used 44 vCPU-minutes."]}}